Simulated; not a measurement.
{"formula": "LaCu4In8", "space_group": "I4/mmm", "property": "optical response and colour of a metal", "method": {"name": "r²SCAN", "program": "dft", "known_error": "In our tests on 21 metals, its reflectance near 633 nm missed the measured one by 4 percentage points in the median, but by 19 to 28 in copper, TiN and AuAl₂, and in an earlier test by 38 in VN."}, "notes": ["The spectrum is that of independent particles, without local fields or spin–orbit coupling. The free electrons' damping isn't calculated, but taken as 0.1 eV. The transitions between bands are smeared by 0.1 eV, and their lifetimes, which would smooth peaks and dips, are left out.", "A reflectance is a flat surface's at normal incidence, and the colour is that of its mirror reflection in daylight. They and ε are means over polarisations. The film is free-standing and has that mean ε, and the sunlight is AM1.5G. The sphere is far smaller than the wavelength, and a value for a range is a mean over photon energy.", "r²SCAN puts the filled d bands of Cu too high, so any transitions from them begin too low, in a true metal by some tenths of an eV. r²SCAN misplaces the f levels of La, so the transitions from or to them are unreliable.", "The lowest plasmon is taken as the first energy at which ε₁ rises through zero with an ε₂ under 2, or under 5 if that zero is sharp. The strongest peak of energy loss can lie far higher. Over 8 eV ε₁ often grazes zero, so the plasmon can be many eV wide, and another zero could have counted. Its energy hasn't been tested against measurement."], "values": {"unscreened_plasma_energy_of_free_electrons_eV": 4.96, "polarisation_of_plasmon_and_onset": "none, as they are those of the mean ε", "lowest_plasmon_eV": 11.97, "interband_onset_eV": null, "reflectance_percent": {"450 nm": 71, "550 nm": 71, "633 nm": 74, "650 nm": 74}, "permittivity_at_633_nm": {"ε1": -20, "ε2": 28}, "interband_ε2": {"0.5 eV": 101, "0.75 eV": 76, "1 eV": 74, "1.25 eV": 55, "1.5 eV": 41, "2 eV": 27, "3 eV": 12, "5 eV": 4.7}, "plasmonic_quality_−ε1/ε2_at_633_nm": 0.71, "colour_CIELAB": {"L*": 88, "a*": 1, "b*": 0, "C*": 1}, "sunlight_absorbed_by_an_opaque_piece_percent": 26, "daylight_through_a_10_nm_film_percent": 15, "width_of_hyperbolic_range_eV": 0.0, "absorption_of_a_small_sphere_in_water_um2_per_um3": {"400 to 700 nm": 10, "700 to 1350 nm": 2.6}, "mean_interband_ε2_from_800_to_2500_nm": 67}, "structure": {"cell": {"a": 9.646, "c": 5.683}, "sites": [["La", "2a", 0, 0, 0], ["Cu", "8f", 0.25, 0.25, 0.25], ["In", "8i", 0.3401, 0, 0], ["In", "8j", 0.28, 0.5, 0]], "relaxed_in": "r²SCAN", "starting_structure": "a guess, made by putting other elements into a structure that a learned potential had relaxed, and scaling its cell"}, "ground_state": {"method": "r²SCAN", "program": "dft", "energy_above_hull_meV_per_atom": 91, "magnetic_order": "none"}, "notes_on_the_results": {"notes": ["The free electrons' plasma energy is 4.96 eV (4.9 across c and 5.0 along c). With the transitions between bands, the lowest plasmon lies at 11.97 eV, where the mean ε₁ rises through zero and ε₂, with the free electrons' part, is 0.44.", "The mean ε₂ of the transitions between bands is already over 1 at 0.3 eV, the lowest energy that is looked at, so no onset is given. A clear window, in which it stays under 1 just above the plasmon, is looked for only where the plasmon lies under 5 eV.", "The absorption of a small sphere of it in water has no strong, clear peak between 0.5 and 5 eV, but rises to 82 μm² per μm³ by 5 eV. The sphere's plasmon needs ε₁ near −3.5 and a small ε₂."]}, "run_times": {"this_property": ["r²SCAN single point with independent-particle optics (13 atoms, 256 k-points, 128-point k-mesh for the optics, 186 bands, k·p interpolation between the k-points): 3.0 min on 4 vCPUs (Intel Xeon)."]}}